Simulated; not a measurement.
{"formula": "BaCo(CO3)F2", "space_group": "P6_3", "property": "orbital make-up of the electronic states", "method": {"name": "r²SCAN+U (U = 2.3 eV on Co), with Löwdin's projections of the states", "program": "our DFT code", "known_error": "In our tests on eleven compounds of Cr to Ni, VASP's U, which acts on other orbitals than our DFT code's, gave the d states 1 to 9 points more of the valence edge, in one made the lowest empty state another band's, and moved the d states' centre up by up to 0.4 eV and the anion's p down by up to 0.6 in the five where those were compared, while another choice of orbitals often changes a share by 10 to 60% of itself."}, "notes": ["Our DFT code projects the states on free atoms' orbitals, made orthogonal by Löwdin's method, and our own script averages over energy, so counts and shares are approximate.", "A shell's centre is the mean energy of the middle 80% of its filled states, over all its element's atoms, and its marks are the means around their 10% and 90% points. Its count includes its share of the bonds, so a formally empty shell has one too.", "What a shell has below the lowest energy that is counted, as in the 2s bands of N, O and F, is left out, so its count can be short.", "Energies are from the valence-band top, and states are counted down to −12 eV, or −17 for Ba 5p. A shell may have gaps between its marks, so its centre is a mean and needn't be a level. Weight in a distant band can pull a mark far out, and the centre too.", "The U lowers the filled states of the shell that it acts on and raises the empty ones, so these figures depend on its size.", "The shares of the highest filled and the lowest empty state are means over any states that are degenerate with them. Those within 0.3 eV can differ, since a flatter band nearby can outweigh that state.", "The rest of the states lies in shells that aren't named, such as most elements' outer s, or in no orbital, as between the atoms. Most metals' empty p shells aren't projected on, so their neighbours' counts and shares take in part of that weight.", "The empty d shell of Ba is projected on for the shares, and not for the counts.", "The d shell of Ba is wide enough to take in part of the neighbours' states, so its weight in the filled states can be too high.", "These states are calculated without spin–orbit coupling, which would split Ba 5p.", "The remaining notes are on the crystal's structure and ground state.", "In our tests on oxides, the gap in r²SCAN with a U missed measured ones by 0.5 eV on average, and was about as often too wide as too narrow.", "r²SCAN+U can choose the wrong magnetic order, or give one to a crystal that really has none.", "With a U, an order of the d orbitals can distort a crystal far more than it really does."], "caution": "The crystal's structure or ground state is in some doubt; see the notes after the results.", "structure": {"cell": {"a": 4.866, "c": 9.827}, "sites": [["Ba", "2a", 0, 0, 0], ["Co", "2b", "1/3", "2/3", 0.248], ["C", "2b", "1/3", "2/3", 0.7585], ["O", "6c", 0.1082, 0.3768, 0.7583], ["F", "2b", "1/3", "2/3", 0.0482], ["F", "2b", "1/3", "2/3", 0.4575]], "relaxed_in": "r²SCAN+U (U = 2.3 eV on Co)", "starting_structure": "a calculated one from the Open Quantum Materials Database"}, "values": {"filled_shells": {"Ba 5p": {"electrons_per_atom": 6.0, "centre_eV": -10.69, "lower_mark_eV": -10.9, "upper_mark_eV": -9.6}, "Co 3d": {"electrons_per_atom": 7.2, "centre_eV": -2.29, "lower_mark_eV": -4.9, "upper_mark_eV": -0.1}, "C 2p": {"electrons_per_atom": 1.4, "centre_eV": -6.6, "lower_mark_eV": -7.2, "upper_mark_eV": -5.3}, "O 2p": {"electrons_per_atom": 4.9, "centre_eV": -3.9, "lower_mark_eV": -7.8, "upper_mark_eV": -1.2}, "F 2p": {"electrons_per_atom": 5.8, "centre_eV": -3.03, "lower_mark_eV": -4.3, "upper_mark_eV": -1.7}}, "shares_within_0.3_eV_of_the_valence_band_top_percent": {"Co 3d": 71, "O 2p": 19, "F 2p": 8, "the rest": 1}, "shares_within_0.3_eV_of_the_conduction_band_bottom_percent": {"Co 3d": 90, "O 2p": 4, "Ba 5d": 1, "F 2p": 1, "C 2p": 1, "the rest": 3}, "shares_of_the_highest_filled_state_percent": {"Co 3d": 69, "O 2p": 23, "F 2p": 7, "C 2p": 1, "the rest": 1}, "shares_of_the_lowest_empty_state_percent": {"Co 3d": 91, "O 2p": 2, "Ba 5d": 2, "F 2p": 1, "the rest": 3}}, "ground_state": {"method": "r²SCAN+U", "program": "our DFT code", "energy_above_hull_meV_per_atom": 11, "magnetic_order": "antiferromagnetic"}, "notes_on_the_results": {"notes": ["The highest energy at which Ba 5p holds most of the states is −10.51 eV, and the next band begins 1.20 eV above that.", "The remaining notes are on the crystal's structure and ground state.", "The crystal's relaxation began in space group P6_3/m with 16 atoms in the primitive cell, and didn't keep that symmetry.", "The electrons with a U may settle in several states, and this is the lowest that a search found in this cell."]}, "run_times": {"this_property": ["Our DFT code, r²SCAN+U single point with density of states, 2 runs (32 atoms, 45 k-points, 504-point k-mesh for the density of states, spin-polarised): 5.0 to 5.5 min each on 16 vCPUs (AMD EPYC).", "Of these, the runs added for the analysis of the shells (methods run: r²SCAN+U) used 80 vCPU-minutes.", "Of these, the runs added for the analysis of the band edges (methods run: r²SCAN+U) used 87 vCPU-minutes.", "A calculation may also rest on runs that weren't added for it."]}}